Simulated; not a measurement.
{"formula": "Cu2ZnSnS4", "space_group": "I-42m", "property": "point defect", "of": {"defect": "Zn on Sn's site"}, "method": {"name": "r²SCAN supercell at one k-point, searched from several starting structures in PBEsol, corrected for its size, and set against HSE06's band edges", "program": "VASP 6.6.1, with our DFT code for the band edges and the permittivity, and pydefect 0.10.1 for the correction", "known_error": "This sort of defect wasn't checked systematically, but donors' levels deeper than 0.1 eV were 0.4 eV from measured ones on average, and anion vacancies' 0.6 eV; formation energies were 0.5 eV off for Schottky and Frenkel pairs, nearly all in halides, and a like calculation of neutral oxygen vacancies was 0.8 eV off."}, "notes": ["Only the nearest neighbours are listed, so longer bonds may be left out.", "The remaining notes are on the crystal's structure and ground state.", "r²SCAN puts Cu's and Ag's filled d levels too high, so such a compound's gap is typically 0.6 to 1.1 eV too narrow, and can close."], "caution": "Some of these results are doubtful; see the notes after them.", "structure": {"cell": {"a": 5.404, "c": 10.855}, "sites": [["Cu", "4d", 0, 0.5, 0.25], ["Zn", "2a", 0, 0, 0], ["Sn", "2b", 0, 0, 0.5], ["S", "8i", 0.2424, 0.2424, 0.1328]], "relaxed_in": "r²SCAN", "starting_structure": "a calculated one from the Materials Project"}, "values": {"host_band_gap_eV": 1.16, "stable_charges": [0, -1, -2], "further_charges_may_be_stable": true, "transition_levels": [{"charges": "0/-1", "above_valence_band_eV": null, "below_conduction_band_eV": null}, {"charges": "-1/-2", "above_valence_band_eV": null, "below_conduction_band_eV": null}], "formation_energy_with_fermi_level_at_valence_band_top_eV": {"0": null, "-1": null, "-2": 2.62}, "formation_energy_with_fermi_level_in_mid_gap_eV": null, "growth_for_these_energies": {"favours_the_defect": "most", "chemical_potentials_from_elements_at_0_K_eV": {"Zn": -1.46, "Sn": -0.47}, "in_equilibrium_with": ["the phases into which the crystal would decompose, in its place", "solid ZnS from the Materials Project", "solid Cu₃SnS₄ from Alexandria"]}, "unpaired_electrons": {"-1": 1, "-2": 0}}, "ground_state": {"method": "r²SCAN", "program": "our DFT code", "energy_above_hull_meV_per_atom": 5, "magnetic_order": "none"}, "notes_on_the_results": {"notes": ["Charges from 0 to −2 were calculated, in a supercell of 48 atoms whose images lie 10.1 Å apart. There, at one mean-value k-point, away from Γ, VASP relaxed seven defect structures with PBEsol, and then, with r²SCAN, the best at each charge that the defect held. A relaxation stops, often at its first step in the second functional, once it is predicted to gain under 4 meV more in the first or 8 meV in the second, and that gain is counted. One that runs out of steps may have up to 50 meV left. The size correction (after Kumagai and Oba) uses a static permittivity of 10.5 to 11.2 by axis, from our DFT code's perturbation theory with r²SCAN. That functional gives this crystal a direct gap of only 0.33 eV, so the permittivity is a rough one, from a coarse k-mesh that avoids the points of high symmetry.", "Aligned by the mean electrostatic potential, HSE06's valence-band top lies 0.68 eV below r²SCAN's, and its conduction-band bottom 0.12 eV above r²SCAN's, whose gap is 0.35 eV with the supercell's settings. These values leave out spin–orbit coupling, which hardly changes the ground state's gap. Unless it is said below, a deep level stays put while those edges move, so its depth changes by that edge's shift.", "The level (0/−1) isn't given: a further hole may well be held like the one before it, but this method can't show how deeply. It isn't known whether the defect can turn positive. It isn't clear whether one of its orbitals shifts with a band edge from r²SCAN to HSE06, which leaves its formation energy and its level (−1/−2) unsettled.", "At a charge of −2, it has 4 S at 2.35 Å, where Sn had 4 S at 2.44 Å. At a charge of −1, with one unpaired electron and 57% of the atoms' spin on six Cu and one S, it has 4 S at 2.35 Å, where Sn had 4 S at 2.44 Å.", "These energies put the crystal 5 meV per atom above its competing phases of other formulas, which is within the functional's error, so it is taken as level with them, which narrows the chemical potentials' range or fixes them.", "At a charge of −2 the defect can capture a hole from the valence-band top, which frees 1.00 eV. Its luminescence isn't settled, since its level (−1/−2) turns on whether one of its orbitals moves with a band edge, which is in doubt, so these numbers are only for information. The atoms then move, by 0.6 amu^½ Å in mass-weighted distance, and give 0.06 eV to phonons, so the emission peaks at 0.94 eV. Of that relaxation, 0.04 eV is the correction for the cell's size, mostly for the ions' polarisation beyond it. The motion and its forces are only those within the cell. They relax too little within the cell for the phonons' energy to be told from noise, but by a classical estimate the band is 0.13 eV wide at half its height at 300 K. As it came, that energy is 27 meV, for a Huang–Rhys factor of 2.1, which is only for information. The two states' parabolas cross 4.0 eV up, which is the classical barrier to capture without light. Any error in HSE06's gap passes into these energies.", "These further numbers aren't settled. By r²SCAN's own states, at 0, −1 and −2, (0/−1) lies 0.06 eV inside the valence band. A carrier in a wide orbital is counted from its band edge there, and moves with it from r²SCAN to HSE06. The energy of so spread a hole depends on the cell. At its one k-point, the perfect crystal's highest filled level lies 0.30 eV below the valence-band top.", "These numbers aren't settled, and are only for information. With the Fermi level at the valence-band top, the formation energy came out at 1.54 eV or less at a charge of 0 and 1.62 eV at −1. A bound isn't a run's energy, but that of the next charge with a weakly bound carrier added. Counted from the valence-band top, the runs put the level (−1/−2) at 1.00 eV. In mid-gap the formation energy came out at 1.04 eV.", "Another form of this crystal is 3 meV per atom lower, so this one may be unstable to a distortion that this supercell can't hold."]}, "run_times": {"this_property": ["Our DFT code, HSE06 single point with band energies (8 atoms, 5×5×5 k-mesh, bands at 1 k-point): 46 s on 16 vCPUs (AMD EPYC).", "Our DFT code, r²SCAN single point with band energies (8 atoms, 147 k-points, bands at 4 k-points): 7 s on 4 vCPUs (AMD EPYC).", "Our DFT code, r²SCAN DFPT permittivity and Born charges with their ground state (8 atoms, 75 k-points): 5.6 min on 4 vCPUs (AMD EPYC).", "Our DFT code, r²SCAN DFPT Γ-point phonons with their ground state (8 atoms, 75 k-points): 5.6 min on 16 vCPUs (AMD EPYC).", "pydefect, finite-size charge corrections, 7 runs: 2 to 3 s each on 4 vCPUs (AMD EPYC), summing to 16 s.", "Its runs, timed or not, include those on the perfect crystal, and any on an element, but not those behind its hull of competing phases."]}}